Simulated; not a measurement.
{"formula": "HfTi3O8", "space_group": "P-1", "property": "relaxed structure and formation energy", "method": {"name": "r²SCAN", "program": "dft", "known_error": "On oxides and halides in our tests, it missed measured formation enthalpies by 0.07 eV per atom and volumes by 1% on average. Its competing phases and elements may have used one too. Put on one zero, their energies agreed within 0.13 meV per atom in nine of ten, but about one magnetic run in fifty ended in another state."}, "notes": ["A learned potential took the relaxation's first steps, and DFT finished it. No distortion of lower symmetry was looked for, except any that an order of spins or orbitals brings, so the crystal may be unstable against one.", "The values with spin–orbit coupling rest on a further run, with no atom moved. All the others leave it out.", "The hull is built from a list of measured and predicted phases of these elements, in the same method. Most of those were relaxed by a learned potential and then loosely by DFT, which in a few left the potential's cell as it was.", "In our tests the cohesive energies of 22 transition metals missed by 0.4 eV per atom on average, and a compound carries its elements' errors in proportion.", "A label such as Ti1 counts that element's sites, in the structure's order.", "The formation energy is relative to hcp Hf, ω-Ti (lower in r²SCAN than its usual form) and O₂ molecules.", "Our list of phases has no other structure of this formula, so none was compared.", "The gap in r²SCAN is typically 20 to 30% too narrow, by our tests."], "values": {"formation_energy_eV_per_atom": -3.395, "energy_above_hull_meV_per_atom": 50, "cohesive_energy_eV_per_atom": 6.99, "band_gap_eV": 2.87, "gap_is_direct": false, "least_direct_gap_eV": 2.99, "density_g_per_cm3": 6.09, "volume_Å3_per_atom": 10.22, "magnetic_order": "none", "formation_energy_with_spin_orbit_eV_per_atom": -3.394, "band_gap_with_spin_orbit_eV": 2.87, "least_direct_gap_with_spin_orbit_eV": 2.99, "dimensions_of_bonding": 3, "is_polar": false, "nearest_neighbours_Å": {"Ti–O": 1.84, "Hf–O": 2.02}, "neighbours": {"Hf": "7 O at 2.02 to 2.21 Å", "Ti1": "7 O at 1.91 to 2.22 Å", "Ti2 and Ti3": "7 O (5 at 1.84 to 2.02 and 2 at 2.26 to 2.35 Å)", "O1": "3 Ti (1 at 1.97, 1 at 2.11 and 1 at 2.26 Å) and 1 Hf at 2.08 Å", "O2 and O3": "3 Ti (2 at 1.95 to 2.02 and 1 at 2.32 to 2.35 Å) and 1 Hf at 2.18 to 2.21 Å", "O4": "3 Ti (1 at 2.01, 1 at 2.22 and 1 at 2.27 Å) and 1 Hf at 2.07 Å", "O5": "2 Ti at 1.84 and 2.09 Å and 1 Hf at 2.09 Å", "O6": "3 Ti (1 at 1.91, 1 at 1.97 and 1 at 2.01 Å)", "O7": "2 Ti at 1.85 and 1.98 Å and 1 Hf at 2.15 Å", "O8": "2 Ti at 1.92 and 2.02 Å and 1 Hf at 2.02 Å"}, "shortest_distances_of_other_pairs_Å": {"Ti–Ti": 3.14, "Hf–Ti": 3.25}, "lowest_mixture_of_other_formulas": [{"formula": "TiO2", "space_group": "I4_1/amd", "share_of_atoms": 0.75, "formation_energy_eV_per_atom": -3.326, "structure_is_from": "the Materials Project"}, {"formula": "HfO2", "space_group": "P2_1/c", "share_of_atoms": 0.25, "formation_energy_eV_per_atom": -3.802, "structure_is_from": "the Materials Project"}], "energy_above_that_mixture_meV_per_atom": 50}, "structure": {"cell": {"a": 4.891, "b": 5.16, "c": 9.853, "alpha": 91.16, "beta": 90.99, "gamma": 99.23}, "sites": [["Hf", "2i", 0.2148, 0.2923, 0.228], ["Ti", "2i", 0.2172, 0.2761, 0.7245], ["Ti", "2i", 0.2349, 0.7904, 0.5234], ["Ti", "2i", 0.2372, 0.7901, 0.0265], ["O", "2i", 0.0377, 0.0412, 0.3764], ["O", "2i", 0.0461, 0.0427, 0.8702], ["O", "2i", 0.0598, 0.5562, 0.3781], ["O", "2i", 0.0687, 0.5327, 0.881], ["O", "2i", 0.4231, 0.6312, 0.6524], ["O", "2i", 0.4411, 0.1368, 0.5934], ["O", "2i", 0.4409, 0.6567, 0.1605], ["O", "2i", 0.4441, 0.1448, 0.0863]], "relaxed_in": "r²SCAN", "before_relaxation": {"source": "an ordered model of a disordered alloy, made by putting other elements into a structure from the Materials Project or the Crystallography Open Database and relaxing it with the learned potential PET-OMat", "space_group": "P-1", "cell": {"a": 4.946, "b": 5.239, "c": 9.908, "alpha": 91.98, "beta": 91.13, "gamma": 99.25}, "sites": [["Hf", "2i", 0.2133, 0.2892, 0.2286], ["Ti", "2i", 0.2126, 0.2768, 0.7247], ["Ti", "2i", 0.2412, 0.7915, 0.5242], ["Ti", "2i", 0.2452, 0.7869, 0.0285], ["O", "2i", 0.0343, 0.0492, 0.3766], ["O", "2i", 0.0365, 0.0541, 0.8682], ["O", "2i", 0.062, 0.5628, 0.3762], ["O", "2i", 0.0693, 0.5456, 0.8797], ["O", "2i", 0.4266, 0.6278, 0.6493], ["O", "2i", 0.443, 0.1329, 0.5965], ["O", "2i", 0.445, 0.6449, 0.1574], ["O", "2i", 0.4458, 0.1374, 0.09]]}}, "notes_on_the_results": {"notes": ["Through its 7 O, Hf shares edges with 7 Ti, and corners with 4 Ti. Through its 7 O, Ti1 shares edges with 3 Hf and 4 Ti, and corners with 4 Ti. Through its 7 O, Ti2 shares edges with 1 Hf and 6 Ti, and corners with 3 Hf and 1 Ti. Through its 7 O, Ti3 shares edges with 3 Hf and 4 Ti, and corners with 1 Hf and 3 Ti.", "The TiO₂ in the mixture lies 14 meV per atom below its usual form, which is in space group P4_2/mnm (COD 9001681).", "No moments survive from a start with parallel spins.", "The band gap is indirect, from Γ to the zone-boundary point k = (0.5, −0.5, 0). The least direct gap lies at a point near k = (0.44, 0.12, −0.01). Here k is in the reciprocal axes of the conventional cell."]}, "run_times": {"relaxation_and_ground_state": ["The learned potential PET-MAD, first guess at the structure, which DFT may not use (24 atoms): 18 s on 4 vCPUs (Intel Xeon).", "r²SCAN single point, 2 runs (24 atoms): 10 s (40 k-points, spin-polarised) and 12 s (160 k-points) on 16 vCPUs (AMD EPYC).", "r²SCAN single point (24 atoms, 24 k-points): 11 s on 4 vCPUs (AMD EPYC).", "r²SCAN relaxation (24 atoms, 40 k-points, 9 steps): 15 s on 16 vCPUs (AMD EPYC).", "r²SCAN single point with band energies, 3 runs (24 atoms, 40 k-points): from 5 s (bands at 15 k-points) to 16 s (bands at 154 k-points) on 16 vCPUs (AMD EPYC), summing to 28 s.", "r²SCAN+SOC single point with band energies (24 atoms, 24 k-points, bands at 16 k-points): 13 s on 16 vCPUs (AMD EPYC).", "Together these used 23 vCPU-minutes."]}}